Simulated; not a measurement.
{"material": "amorphous SiO₂/largely crystalline HfO₂ with an oxide layer of Ti, at 3.6×10¹⁴ cations/cm²", "family": "thinner and thicker dipole layers between amorphous silica and largely crystalline hafnia", "design": {"dopant": "Ti", "codopant": null, "share": 50, "cations": 4}, "added_cations_1e14_per_cm2": {"Ti": 3.63}, "method": "Learned potentials made this structure. NEP89 quenched the two films, and PET-MAD relaxed them, and then, with every mass set to 25 u, melted the middle of the stack at 5000 K, held it at 3200 K for 4.5 ps, cooled it to 1400 K in 9 ps and then to 100 K, and relaxed it. r²SCAN at 500 eV (PAW, Γ point, dipole correction) then relaxed it for up to 12 steps, towards 0.12 eV/Å. Atoms tagged 0 stayed where the potentials put them, and those tagged 2 moved as one body. The undoped stacks' and crystalline oxides' values were calculated beforehand in the DFT code, with the same PAW files. A threshold shift is the vacuum step of a blank, which is the same stack with a layer of HfO₂, less this stack's. The blank's layer has as many cations as this one. What HSE06 adds to the blank is taken from a blank with eight. No cell was tested for whether bonds still join the silica to the hafnia.", "check_against_measurements": "At this dose the method failed its check. With La, Al and Y, mean shifts from the blank were 0.165 V off, where predicting no shift gives 0.166, though the three came out in the measured order. From the stack with no layer, which wasn't the check's zero, they were 0.05 V off. The measured values were interpolated or scaled from other doses, and the other elements and quantities are unchecked at this one. Measured with Ti alone, in other stacks: about +0.25 V for 1 nm of its oxide (Maeng et al., Applied Physics Letters 96, 082905, 2010).", "limits": "There is no silicon channel, gate metal or fixed charge, and the layer was put at the interface by hand. The potentials have no explicit long-range electrostatics. PET-MAD's energies favour large dipoles more than r²SCAN's do, so it probably exaggerates differences between layers. The slab's free faces can set its gap. The melt's height is fixed by an assumed volume for each oxide, which the added thickness mostly repeats.", "note": "This is one small glass. Its step scatters from glass to glass by 0.6 to 1.2 V, depending on the layer, so only the mean of many is a prediction. A state's shares are as the DFT code divides it among the atoms, and another division would give other shares.", "zero_of_the_shifts": "The blank only adds HfO₂ to HfO₂, which should shift nothing, yet its vacuum step lies 0.21 ± 0.05 V from that of the stack with no layer, for an unknown cause. So the zero of these shifts is unsure by about that much, and those from the blank were mostly more negative than the measured ones. This layer's mean shift is negative from the blank and positive from the stack with no layer, so the calculation doesn't show which way it moves a threshold.", "threshold_shift_of_all_cells_V": {"mean": -0.083, "standard_error": 0.065, "cells": 126, "mean_from_the_stack_with_no_layer": 0.122}, "r2SCAN": {"vacuum_step_hafnia_less_silica_eV": -0.562, "slab_gap_eV": 2.931, "highest_filled_state_shares": {"Si": 0.0, "O": 0.95, "Hf": 0.05, "Ti": 0.0}, "lowest_empty_state_shares": {"Si": 0.01, "O": 0.21, "Hf": 0.02, "Ti": 0.75}, "threshold_shift_V": -0.619, "largest_force_left_eV_per_angstrom": 0.102, "dopants": {"Ti": {"effective_coordination_number": 4.18, "oxygen_bond_angstrom": 1.856, "share_of_its_oxygens_on_Si": 0.44, "share_of_its_oxygens_on_Hf": 0.56}}, "Si_O_Si_bridges": 44, "oxygens_on_one_Si": 8, "O_O_bonds": 0}, "structure_from_the_learned_potentials": {"cell_angstrom": [10.5, 10.5, 28.0], "elements": "Si O O O O O O O O O Si Si O Si O O O O O Si O O Si Si Si O O Si O O O O O Si Si Si Si O O O Si O Si O O Si O Si O O O O O O O Si Si O O Si O Si Si O O Si O O O O O Si Hf Hf O Hf Hf O O O Hf O Hf O O O O O O O O O O O Hf Hf O O O O O O O O O O O Hf O O O Hf O Hf Hf O Hf O O Hf O Hf Hf O O Hf O O Hf O O Hf Hf O Hf O O O Hf O Hf O O Hf Ti O Ti O O O O Ti O O Ti O", "tags": "010010000000111110100001100110100011110101010110101010110010011000011110111212122212222222211122112221121221121212111212122211122111212111121221111111111111", "positions_angstrom": [[1.001, 0.464, 6.352], [0.622, 9.262, 10.19], [0.733, 9.462, 5.726], [10.414, 1.648, 6.011], [7.171, 7.993, 13.036], [9.079, 9.995, 8.69], [3.467, 5.588, 7.565], [7.79, 6.24, 5.364], [2.524, 7.428, 5.739], [0.857, 7.606, 7.677], [3.625, 1.691, 6.816], [9.263, 5.832, 5.947], [8.926, 2.076, 12.564], [4.38, 7.87, 10.504], [6.27, 2.424, 12.516], [9.927, 3.97, 11.076], [8.558, 6.589, 11.562], [1.061, 4.887, 7.914], [9.477, 9.11, 12.232], [0.24, 6.236, 8.307], [2.949, 3.075, 7.303], [9.174, 3.035, 8.044], [0.988, 7.881, 6.075], [9.216, 5.398, 10.608], [3.436, 5.051, 10.871], [4.939, 6.402, 5.416], [7.831, 2.153, 5.986], [9.416, 2.383, 11.05], [2.925, 5.492, 12.368], [4.55, 7.909, 7.497], [4.902, 1.518, 10.374], [6.599, 3.22, 8.044], [0.977, 0.293, 7.958], [2.572, 4.368, 8.177], [7.636, 2.877, 13.211], [0.031, 10.488, 9.275], [3.851, 6.654, 13.092], [7.546, 9.032, 10.558], [10.41, 6.859, 5.355], [4.339, 9.416, 9.945], [3.802, 6.824, 6.532], [8.001, 2.336, 10.227], [9.294, 2.764, 6.42], [7.999, 4.874, 9.666], [5.089, 1.95, 6.148], [8.19, 8.229, 11.805], [4.671, 4.023, 11.21], [7.906, 3.385, 9.021], [2.636, 4.159, 9.778], [3.947, 0.714, 8.05], [4.154, 7.95, 12.116], [9.305, 6.053, 7.571], [10.405, 6.249, 9.88], [6.349, 5.993, 7.526], [3.118, 7.048, 14.47], [4.878, 2.461, 11.685], [7.565, 9.588, 9.02], [6.233, 4.165, 5.59], [3.449, 6.543, 10.145], [6.339, 5.727, 5.92], [6.504, 0.295, 8.794], [4.915, 0.333, 9.289], [0.548, 8.943, 11.805], [2.498, 0.951, 5.905], [7.126, 8.416, 8.001], [6.422, 2.822, 6.457], [9.533, 4.225, 5.695], [0.077, 9.732, 19.07], [5.741, 7.256, 9.841], [3.752, 1.813, 12.64], [10.386, 1.295, 10.309], [5.906, 7.376, 8.232], [9.205, 7.845, 16.475], [8.893, 0.245, 18.413], [1.355, 1.832, 13.95], [8.837, 7.107, 22.217], [8.872, 4.5, 15.163], [1.833, 8.362, 20.632], [10.356, 7.306, 17.908], [1.836, 0.387, 20.827], [3.586, 9.774, 21.116], [5.335, 8.362, 20.634], [3.477, 0.427, 17.31], [0.089, 5.958, 22.64], [3.585, 3.151, 22.587], [8.836, 5.635, 20.83], [0.086, 8.397, 22.589], [5.334, 3.111, 20.631], [7.082, 3.15, 22.586], [7.085, 8.4, 22.592], [3.587, 0.71, 22.641], [9.868, 3.081, 16.326], [2.093, 4.21, 16.78], [0.382, 4.763, 14.478], [3.586, 4.522, 21.116], [0.086, 9.772, 21.118], [1.941, 1.705, 16.802], [7.317, 7.594, 17.27], [0.086, 3.149, 22.585], [7.085, 0.71, 22.645], [1.836, 3.112, 20.631], [5.128, 6.606, 18.169], [7.767, 2.836, 14.798], [3.586, 5.96, 22.643], [1.881, 9.51, 17.015], [8.835, 8.362, 20.634], [5.338, 0.386, 20.826], [5.538, 8.581, 18.371], [3.732, 9.568, 18.948], [5.335, 5.636, 20.827], [9.051, 9.759, 16.726], [7.085, 9.772, 21.12], [3.105, 10.176, 14.879], [1.837, 7.107, 22.214], [3.572, 5.375, 17.44], [3.284, 4.441, 19.059], [5.581, 2.586, 18.389], [8.835, 0.386, 20.831], [5.221, 4.16, 17.067], [5.336, 1.857, 22.214], [7.094, 4.352, 18.924], [8.836, 1.858, 22.216], [5.335, 7.107, 22.216], [7.084, 5.961, 22.64], [2.614, 7.119, 17.278], [1.408, 8.302, 18.529], [7.085, 9.76, 18.977], [0.086, 0.71, 22.641], [1.837, 1.859, 22.214], [0.24, 4.323, 19.014], [9.146, 6.654, 14.56], [1.729, 2.898, 18.554], [7.084, 4.523, 21.116], [6.958, 5.61, 15.267], [0.087, 4.523, 21.115], [5.278, 1.172, 17.06], [3.567, 1.886, 18.769], [10.301, 1.819, 18.582], [6.738, 5.638, 17.331], [1.838, 5.637, 20.824], [9.038, 3.446, 18.391], [3.582, 8.401, 22.586], [8.835, 3.111, 20.632], [1.117, 3.026, 15.477], [2.555, 0.646, 13.429], [0.737, 7.865, 15.313], [7.071, 6.185, 13.514], [5.318, 5.972, 13.253], [8.71, 5.132, 17.076], [0.852, 7.446, 12.414], [7.924, 4.529, 13.031], [0.495, 6.674, 14.064], [1.588, 9.984, 12.444], [4.491, 8.938, 16.624], [2.875, 8.476, 15.802], [7.606, 1.905, 18.293]]}, "structure_after_r2SCAN": {"cell_angstrom": [10.5, 10.5, 28.0], "elements": "Si O O O O O O O O O Si Si O Si O O O O O Si O O Si Si Si O O Si O O O O O Si Si Si Si O O O Si O Si O O Si O Si O O O O O O O Si Si O O Si O Si Si O O Si O O O O O Si Hf Hf O Hf Hf O O O Hf O Hf O O O O O O O O O O O Hf Hf O O O O O O O O O O O Hf O O O Hf O Hf Hf O Hf O O Hf O Hf Hf O O Hf O O Hf O O Hf Hf O Hf O O O Hf O Hf O O Hf Ti O Ti O O O O Ti O O Ti O", "tags": "010010000000111110100001100110100011110101010110101010110010011000011110111212122212222222211122112221121221121212111212122211122111212111121221111111111111", "positions_angstrom": [[1.001, 0.464, 6.352], [0.67, 9.276, 10.149], [0.733, 9.462, 5.726], [10.414, 1.648, 6.011], [7.274, 8.056, 13.057], [9.079, 9.995, 8.69], [3.467, 5.588, 7.565], [7.79, 6.24, 5.364], [2.524, 7.428, 5.739], [0.857, 7.606, 7.677], [3.625, 1.691, 6.816], [9.263, 5.832, 5.947], [8.98, 2.092, 12.554], [4.421, 7.896, 10.51], [6.35, 2.546, 12.553], [9.956, 3.968, 11.025], [8.576, 6.62, 11.553], [1.061, 4.887, 7.914], [9.571, 9.128, 12.2], [0.24, 6.236, 8.307], [2.949, 3.075, 7.303], [9.174, 3.035, 8.044], [0.988, 7.881, 6.075], [9.223, 5.399, 10.608], [3.498, 5.091, 10.855], [4.939, 6.402, 5.416], [7.831, 2.153, 5.986], [9.435, 2.385, 11.032], [3.058, 5.518, 12.384], [4.55, 7.909, 7.497], [4.968, 1.548, 10.389], [6.599, 3.22, 8.044], [0.977, 0.293, 7.958], [2.572, 4.368, 8.177], [7.747, 2.95, 13.241], [0.034, 10.49, 9.265], [4.024, 6.656, 13.103], [7.57, 9.049, 10.564], [10.41, 6.859, 5.355], [4.364, 9.44, 9.953], [3.802, 6.824, 6.532], [8.011, 2.334, 10.223], [9.294, 2.764, 6.42], [7.996, 4.874, 9.677], [5.089, 1.95, 6.148], [8.262, 8.271, 11.798], [4.764, 4.081, 11.13], [7.906, 3.385, 9.021], [2.662, 4.198, 9.785], [3.947, 0.714, 8.05], [4.293, 7.951, 12.124], [9.305, 6.053, 7.571], [10.401, 6.261, 9.876], [6.349, 5.993, 7.526], [3.371, 7.083, 14.503], [4.977, 2.541, 11.675], [7.565, 9.588, 9.02], [6.233, 4.165, 5.59], [3.46, 6.595, 10.148], [6.339, 5.727, 5.92], [6.504, 0.295, 8.794], [4.926, 0.363, 9.301], [0.644, 8.991, 11.766], [2.498, 0.951, 5.905], [7.126, 8.416, 8.001], [6.422, 2.822, 6.457], [9.533, 4.225, 5.695], [0.48, 9.976, 19.0], [5.766, 7.26, 9.839], [3.819, 1.953, 12.626], [10.398, 1.298, 10.286], [5.906, 7.376, 8.232], [9.576, 8.037, 16.408], [9.292, 0.463, 18.337], [1.432, 1.863, 13.964], [9.248, 7.364, 22.149], [9.142, 4.616, 15.094], [2.244, 8.618, 20.564], [10.684, 7.537, 17.882], [2.248, 0.644, 20.759], [3.997, 10.031, 21.048], [5.747, 8.619, 20.566], [3.851, 0.638, 17.283], [0.5, 6.214, 22.572], [3.997, 3.408, 22.519], [9.247, 5.892, 20.763], [0.497, 8.654, 22.521], [5.746, 3.368, 20.563], [7.493, 3.406, 22.519], [7.497, 8.657, 22.524], [3.998, 0.968, 22.573], [10.157, 3.227, 16.279], [2.466, 4.368, 16.678], [0.65, 4.858, 14.423], [3.998, 4.779, 21.048], [0.497, 10.029, 21.051], [2.288, 1.879, 16.765], [7.67, 7.801, 17.221], [0.498, 3.406, 22.517], [7.496, 0.967, 22.578], [2.248, 3.369, 20.563], [5.46, 6.837, 18.073], [7.964, 2.957, 14.822], [3.998, 6.217, 22.575], [2.257, 9.693, 16.966], [9.246, 8.619, 20.566], [5.749, 0.643, 20.759], [5.936, 8.8, 18.3], [4.149, 9.805, 18.884], [5.746, 5.893, 20.76], [9.441, 9.95, 16.665], [7.497, 10.029, 21.053], [3.348, 10.268, 14.732], [2.249, 7.364, 22.146], [3.922, 5.564, 17.329], [3.65, 4.705, 18.977], [5.977, 2.782, 18.334], [9.246, 0.642, 20.764], [5.603, 4.348, 17.044], [5.748, 2.114, 22.146], [7.496, 4.606, 18.882], [9.247, 2.115, 22.148], [5.747, 7.364, 22.149], [7.496, 6.218, 22.573], [2.94, 7.305, 17.247], [1.763, 8.493, 18.484], [7.491, 9.987, 18.903], [0.498, 0.967, 22.573], [2.248, 2.116, 22.146], [0.635, 4.569, 18.931], [9.43, 6.749, 14.489], [2.107, 3.125, 18.502], [7.496, 4.78, 21.048], [7.216, 5.759, 15.228], [0.498, 4.78, 21.047], [5.663, 1.343, 17.023], [3.956, 2.112, 18.712], [10.694, 2.067, 18.538], [7.086, 5.854, 17.303], [2.25, 5.894, 20.756], [9.421, 3.687, 18.348], [3.993, 8.658, 22.518], [9.246, 3.368, 20.564], [1.4, 3.148, 15.441], [2.643, 0.73, 13.369], [0.983, 8.008, 15.257], [7.221, 6.242, 13.472], [5.475, 5.937, 13.236], [9.052, 5.333, 16.975], [1.02, 7.514, 12.355], [8.101, 4.581, 13.0], [0.745, 6.768, 14.033], [1.663, 10.067, 12.375], [4.839, 9.133, 16.532], [3.23, 8.646, 15.766], [7.996, 2.138, 18.254]]}, "run_times": ["melt and quench of 2 cells with the learned potential PET-MAD, 64 runs (156 atoms): 2,020 to 5,730 s each on 4 vCPUs (AMD EPYC, Intel Xeon).", "r²SCAN relaxation, 128 runs (156 atoms): 102 to 724 s each on 16 vCPUs (AMD EPYC, Intel Xeon).", "HSE06 single point, 4 runs (156 atoms): 364 to 575 s each on 16 vCPUs (AMD EPYC)."]}